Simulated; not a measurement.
{"formula": "Pt4AgZn5", "space_group": "P4/mmm", "property": "orbital make-up of the electronic states", "method": {"name": "r²SCAN, with Löwdin's projections of the states", "program": "our DFT code", "known_error": "In our tests on 61 crystals, our DFT code and VASP agreed within 0.05 eV on a centre and 1 point on a share nine times in ten, but another choice of orbitals often changes a share by 10 to 60% of itself, and typically moves a centre by 0.1 eV, or by 0.3 for an early metal's d and 0.7 for a metal's p."}, "notes": ["Our DFT code projects the states on free atoms' orbitals, made orthogonal by Löwdin's method, and our own script averages over energy, so counts and shares are approximate.", "A shell's centre is the mean energy of the middle 80% of its filled states, over all its element's atoms, and its marks are the means around their 10% and 90% points. Its count includes its share of the bonds, so a formally empty shell has one too.", "In our tests against measurement (in arXiv:1505.05245 and arXiv:2007.11150), r²SCAN put the d states of Zn and Cd 1.6 to 3.2 eV too high.", "Energies are from the Fermi level, and states are counted down to −12 eV, or −17 for Zn 3d. A shell may have gaps between its marks, so its centre is a mean and needn't be a level. Weight in a distant band can pull a mark far out, and the centre too.", "Densities of states are of both spins, and are converged to about 5%, except beside narrow peaks and in dips. Those at the Fermi level are averaged over about 0.1 eV, so beside a steep edge they take in its tail.", "These states are calculated without spin–orbit coupling, which would split Pt 5d."], "caution": "Some of these results are doubtful; see the notes after them.", "values": {"filled_shells": {"Pt 5d": {"electrons_per_atom": 9.3, "centre_eV": -3.49, "lower_mark_eV": -6.3, "upper_mark_eV": -1.7}, "Ag 4d": {"electrons_per_atom": 9.9, "centre_eV": -5.47, "lower_mark_eV": -6.9, "upper_mark_eV": -4.3}, "Zn 3d": {"electrons_per_atom": 10.0, "centre_eV": -7.56, "lower_mark_eV": -8.1, "upper_mark_eV": -6.5}}, "states_at_the_fermi_level_per_eV_per_atom": 0.22, "mean_states_per_eV_per_atom_in_ranges_from_the_fermi_level": {"−1.5 to 0 eV": 0.29, "−0.3 to 0 eV": 0.24, "0 to 0.3 eV": 0.21, "0 to 1.5 eV": 0.26}, "shares_at_the_fermi_level_percent": {"Pt 5d": 31, "Ag 4d": 2, "Zn 3d": 2, "the rest": 65}, "states_at_the_fermi_level_per_eV_per_atom_of_its_element": {"Pt 5d": 0.17, "Ag 4d": 0.04, "Zn 3d": 0.007}}, "structure": {"cell": {"a": 2.856, "c": 17.733}, "sites": [["Pt", "2g", 0, 0, 0.2057], ["Pt", "2g", 0, 0, 0.4021], ["Ag", "1a", 0, 0, 0], ["Zn", "1d", 0.5, 0.5, 0.5], ["Zn", "2h", 0.5, 0.5, 0.1104], ["Zn", "2h", 0.5, 0.5, 0.3049]], "relaxed_in": "r²SCAN", "starting_structure": "a calculated one from the Alexandria database"}, "ground_state": {"method": "r²SCAN", "program": "our DFT code", "energy_above_hull_meV_per_atom": 21, "magnetic_order": "none"}, "notes_on_the_results": {"notes": ["Within 1.5 eV of the Fermi level the density of states, per eV and atom and averaged over about 0.1 eV, is highest (0.54) at the lower end of that range. Within 1.5 eV of the Fermi level it is lowest (0.20) at +0.25 eV.", "The rest of the states lies in shells that aren't named, such as most elements' outer s, or in no orbital, as between the atoms. At the Fermi level it is so large that the named shells are a poor description. Most metals' empty p shells aren't projected on, so their neighbours' counts and shares take in part of that weight."]}, "run_times": {"this_property": ["Our DFT code, r²SCAN single point with density of states (10 atoms, 432 k-points, 2,116-point k-mesh for the density of states): 21 s on 16 vCPUs (AMD EPYC)."]}}